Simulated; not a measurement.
{"material": "amorphous Ge₂₉Si₁₈Se₅₃", "nominal_atomic_percent": {"Ge": 29.0, "Se": 53.0, "Si": 18.0}, "how_its_cells_were_made": "A learned potential (a NEP) cooled 6 melts of about 100 atoms (starting temperature 1200 K) at 0.7 K/ps, under 0.3 GPa, and another, PET-MAD, annealed them. VASP, in r²SCAN+rVV10 without spin, then relaxed each glass's atoms and volume at 0 K. The melts were cooled under a load, which was chosen to bring six trial glasses near their measured densities. So fast a quench leaves more disorder than a real glass has, and the composition may really crystallise or unmix.", "cell": "Number 6 of 6. One cell's values scatter about the glass's.", "atoms_in_the_cell": {"Ge": 29, "Se": 53, "Si": 18}, "structure": {"method": "A learned potential's quench, last relaxed in r²SCAN+rVV10 by our DFT code.", "cubic_cell_side_angstrom": 14.087, "positions_angstrom": {"Ge": [[2.11, 0.52, 7.85], [3.98, 6.58, 5.09], [12.51, 10.55, 9.61], [6.33, 7.96, 12.21], [12.03, 6.21, 7.84], [11.69, 8.72, 7.96], [13.63, 11.33, 5.72], [4.2, 6.19, 12.14], [4.82, 1.05, 4.74], [5.26, 3.26, 6.01], [8.82, 11.74, 11.53], [10.07, 4.72, 8.36], [4.29, 2.62, 11.95], [5.46, 7.35, 1.5], [6.87, 5.57, 0.44], [5.78, 7.84, 3.88], [1.77, 3.76, 11.3], [5.15, 13.52, 6.51], [7.75, 4.57, 10.84], [2.17, 7.82, 12.24], [11.07, 10.66, 11.66], [6.36, 3.82, 12.78], [3.01, 7.28, 1.38], [11.51, 12.38, 3.35], [13.33, 8.16, 4.54], [12.56, 11.7, 13.63], [1.92, 7.13, 9.78], [7.57, 4.88, 7.45], [1.63, 12.3, 8.74]], "Se": [[3.86, 10.71, 11.62], [3.61, 1.96, 0.19], [7.23, 10.02, 10.74], [11.64, 9.78, 5.75], [8.32, 7.05, 13.38], [5.99, 9.49, 0.39], [11.01, 2.2, 1.63], [3.4, 5.13, 9.88], [2.09, 6.87, 3.51], [8.31, 4.44, 2.03], [0.91, 2.04, 9.38], [6.23, 9.98, 6.69], [10.1, 4.63, 10.77], [11.53, 13.79, 12.87], [7.13, 6.8, 9.82], [7.05, 3.09, 9.12], [7.55, 13.51, 6.49], [13.1, 8.3, 0.02], [2.55, 0.62, 3.9], [2.15, 3.67, 6.1], [13.63, 5.01, 2.22], [6.33, 0.48, 2.99], [8.43, 13.78, 10.35], [13.31, 1.5, 5.17], [8.0, 2.05, 13.43], [13.32, 12.44, 8.32], [13.95, 2.34, 13.79], [13.71, 5.01, 10.94], [12.3, 5.27, 5.59], [7.9, 3.21, 5.44], [10.66, 10.99, 1.21], [13.39, 13.44, 2.0], [9.81, 0.09, 3.64], [3.62, 8.58, 8.67], [7.84, 12.45, 13.59], [0.33, 9.98, 11.05], [2.17, 5.69, 13.78], [0.79, 9.35, 6.64], [7.86, 11.12, 3.43], [11.1, 7.64, 2.85], [2.27, 9.54, 0.89], [4.26, 12.55, 0.92], [9.32, 9.16, 7.93], [11.21, 5.25, 13.76], [1.55, 13.56, 12.48], [4.01, 11.07, 4.11], [11.01, 2.51, 7.87], [4.95, 4.58, 3.76], [4.42, 0.92, 8.27], [7.8, 6.9, 4.76], [5.12, 0.12, 11.58], [13.93, 10.1, 3.06], [10.59, 8.26, 11.34]], "Si": [[7.8, 13.3, 4.22], [1.46, 1.52, 5.65], [3.99, 10.54, 13.95], [8.75, 8.47, 9.99], [0.1, 5.78, 8.85], [3.65, 14.01, 13.39], [0.58, 3.74, 7.79], [12.17, 9.4, 1.79], [12.44, 0.79, 0.54], [6.09, 10.12, 4.41], [1.85, 11.74, 11.1], [7.38, 0.2, 12.34], [12.73, 3.23, 6.6], [2.58, 10.3, 7.64], [12.28, 6.51, 1.19], [4.35, 11.23, 6.38], [12.47, 3.68, 0.77], [7.26, 4.84, 3.97]]}}, "density": {"method": "The volume that VASP's r²SCAN+rVV10 gave after the learned potential's quench.", "known_error": "It was about 4% under the measured density in 32 chalcogenide glasses and films.", "g_per_cm3": 4.04}, "thermal_conductivity": {"method": "Calculated by the harmonic theory of Allen and Feldman, in r²SCAN+rVV10 without spin, by our plane-wave PAW DFT code. That relaxed the cell's atoms again at its volume, to 0.003 eV/Å, and found its force constants by perturbation theory, at 300 eV and Γ. They were interpolated to 4×4×4 wavevectors, with the long-ranged forces of the Born charges. A mode's diffusivity sums its couplings to the others by the heat flux, and we gave that sum's delta function a Gaussian's standard deviation of 0.47 meV, which is four spacings of the lower half of the modes. The modes have Bose–Einstein statistics, and the structure is frozen at every temperature. Anharmonicity, the long free paths of sound waves, any electrons' heat and a film's interfaces are left out.", "known_error": "It usually reads low, and it failed its check on changes. For about 35 chalcogenide glasses and films at room temperature, it gave a median of about 0.75 of the measured value, and 0.6 to 1.15 for eight in ten. Most bulk selenides read about 0.7, as did Ge₂Sb₂Te₅, the best-measured film, while one laboratory's films and two Te-rich glasses mostly read high. It followed the changes among bulk Ge–Ga–Se glasses, but among like tellurides it did worse than assuming none. Other temperatures are unchecked, and many such glasses soften or crystallise below 600 K.", "at_300_k_w_per_m_k": 0.184, "along_x_y_and_z_at_300_k_w_per_m_k": [0.156, 0.249, 0.149], "by_temperature_w_per_m_k": {"100 K": 0.161, "150 K": 0.173, "200 K": 0.179, "250 K": 0.183, "300 K": 0.184, "400 K": 0.187, "500 K": 0.188, "600 K": 0.188}}, "dielectric_response": {"method": "Perturbation theory in r²SCAN+rVV10 by our DFT code, on one shifted k-point, with the ions' part from the harmonic modes at Γ. One soft mode can dominate that part in a cell.", "known_error": "These weren't checked against measurements, and defect levels in a quenched cell's gap can inflate them. In 99 chalcogenide cells the electronic constant was a median 6% above that of a method in VASP, and the static one 9%. In this cell, the program warned that the k-points may be too few for this response.", "electronic_dielectric_constant": 7.85, "static_dielectric_constant": 13.7, "mean_born_charges_e": {"Ge": 1.57, "Se": -1.56, "Si": 2.08}}, "run_times": ["r²SCAN+rVV10 relaxation, perturbation theory with a field and Allen–Feldman sums in our DFT code (100 atoms): 843 s on 16 vCPUs (AMD EPYC)."]}